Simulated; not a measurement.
{"formula": "LaMg4Cu", "space_group": "P-62m", "property": "relaxed structure and formation energy", "method": {"name": "r²SCAN", "program": "dft", "known_error": "On alloys and other crystals with few anions or none in our tests, it missed measured formation enthalpies by 0.05 eV per atom and volumes by 1.5% on average. Its competing phases and elements may have used one too. Put on one zero, their energies agreed within 0.13 meV per atom in nine of ten, but about one magnetic run in fifty ended in another state."}, "notes": ["A learned potential took the relaxation's first steps, and DFT finished it. No distortion of lower symmetry was looked for, except any that an order of spins or orbitals brings, so the crystal may be unstable against one.", "The hull is built from a list of measured and predicted phases of these elements, in the same method. Most of those were relaxed by a learned potential and then loosely by DFT, which in a few left the potential's cell as it was.", "In our tests the cohesive energies of 22 transition metals missed by 0.4 eV per atom on average, and a compound carries its elements' errors in proportion.", "The states at the Fermi level are averaged over about 0.1 eV.", "A label such as Mg1 counts that element's sites, in the structure's order.", "The formation energy is relative to double hcp La, hcp Mg and fcc Cu."], "caution": "Some of these results are doubtful; see the notes after them.", "values": {"formation_energy_eV_per_atom": -0.127, "energy_above_hull_meV_per_atom": 11, "cohesive_energy_eV_per_atom": 2.57, "band_gap_eV": 0.0, "states_at_fermi_level_per_eV_per_atom": 0.64, "unenhanced_sommerfeld_coefficient_mJ_per_K2_per_mol_of_atoms": 1.5, "density_g_per_cm3": 3.57, "volume_Å3_per_atom": 23.26, "magnetic_order": "none", "dimensions_of_bonding": 3, "is_polar": false, "nearest_neighbours_Å": {"Mg–Cu": 2.59, "La–Cu": 3.12}, "neighbours": {"La": "2 Cu at 3.12 Å and 13 Mg at 3.38 to 3.66 Å", "Mg1": "1 Cu at 2.59 Å, 8 Mg (4 at 3.14 and 4 at 3.23 Å) and 3 La (1 at 3.51 and 2 at 3.66 Å)", "Mg2": "2 Cu at 2.84 Å, 8 Mg (2 at 2.94, 2 at 3.16 and 4 at 3.23 Å) and 2 La at 3.38 Å [distorted cuboctahedron]", "Mg3": "2 Cu at 2.88 Å, 6 Mg at 3.05 to 3.28 Å and 4 La (2 at 3.51 and 2 at 3.58 Å)", "Cu1": "9 Mg (3 at 2.59 and 6 at 2.84 Å)", "Cu2": "6 Mg at 2.88 Å and 3 La at 3.12 Å"}, "lowest_mixture_of_other_formulas": [{"formula": "LaMg3", "space_group": "Fm-3m", "share_of_atoms": 0.667, "formation_energy_eV_per_atom": -0.152, "structure_is_from": "the Materials Project"}, {"formula": "MgCu2", "space_group": "Fd-3m", "share_of_atoms": 0.167, "formation_energy_eV_per_atom": -0.126, "structure_is_from": "the Materials Project"}, {"formula": "Mg2Cu", "space_group": "Fddd", "share_of_atoms": 0.167, "formation_energy_eV_per_atom": -0.095, "structure_is_from": "the Materials Project"}], "energy_above_that_mixture_meV_per_atom": 11}, "structure": {"cell": {"a": 10.294, "c": 4.562}, "sites": [["La", "3f", 0.4067, 0, 0], ["Mg", "3f", 0.748, 0, 0], ["Mg", "3g", 0.1646, 0, 0.5], ["Mg", "6k", 0.1838, 0.7035, 0.5], ["Cu", "1a", 0, 0, 0], ["Cu", "2c", "1/3", "2/3", 0]], "relaxed_in": "r²SCAN", "before_relaxation": {"source": "a calculated one from the Materials Project", "space_group": "P-62m", "cell": {"a": 10.368, "c": 4.478}, "sites": [["La", "3f", 0.407, 0, 0], ["Mg", "3f", 0.7474, 0, 0], ["Mg", "3g", 0.165, 0, 0.5], ["Mg", "6k", 0.1849, 0.704, 0.5], ["Cu", "1a", 0, 0, 0], ["Cu", "2c", "1/3", "2/3", 0]]}}, "notes_on_the_results": {"notes": ["Learned potentials relaxed some other structures of this formula and put them higher, and DFT didn't calculate them, so one may still be lower. The nearest is in space group Cmmm, and is estimated to lie about 25 meV per atom higher.", "The relaxed crystal is itself among the listed phases, one from the Materials Project, and the Materials Project or the COD lists a sample in its space group.", "No lower state came from starting with parallel or opposed spins."]}, "run_times": {"relaxation_and_ground_state": ["r²SCAN single point, 2 runs (18 atoms): 26 s (128 k-points, light settings) and 54 s (45 k-points, spin-polarised) on 4 vCPUs (AMD EPYC).", "r²SCAN single point, 9 runs: from 12 s (18 atoms, 128 k-points, spin-polarised, light settings) to 65 s (36 atoms, 64 k-points, spin-polarised, light settings) on 16 vCPUs (AMD EPYC), summing to 4.9 min.", "r²SCAN relaxation, 2 runs (18 atoms, 5 steps): 19 s (128 k-points) and 24 s (275 k-points) on 16 vCPUs (AMD EPYC).", "r²SCAN single point with band energies (18 atoms, 144 k-points, bands at 88 k-points): 31 s on 16 vCPUs (AMD EPYC).", "Together these used 1.7 vCPU-hours."]}}